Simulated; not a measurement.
{"formula": "RbFeMo2O8", "space_group": "P-3m1", "property": "formation and cohesive energy", "units": {"formation energy": "eV per atom", "cohesive energy": "eV per atom"}, "notes": ["These energies are for 0 K, without zero-point motion, and without spin–orbit coupling unless their method names it.", "The starting structure is a calculated one from the Materials Project, with 12 atoms in the primitive cell.", "The ground states with a U are in r²SCAN+U (U = 2.5 eV on Fe and 2.7 eV on Mo) and PBE+U (U = 3.5 eV on Fe and 4.38 eV on Mo).", "Each ground state has the lowest of a few collinear magnetic orders, which needn't be the real crystal's.", "A method without structure_from relaxed the crystal itself. Its time sums all of its runs on this crystal, with any search of magnetic orders. A method with structure_from starts from that ground state, whose runs its time leaves out, and so does one with relaxed_again_from, which then relaxes the crystal by its own method. Runs on elements and free atoms, which many crystals share, are mostly left out too. Machines differ, so like runs' times can differ severalfold. K-points are counted before symmetry."], "caution": "Some of these results are doubtful; see the notes after them.", "calculated": {"the local density approximation": [{"method": "LDA", "program": "our DFT code", "notes": ["The ground state's runs didn't search the filling of the open d or f shell, so a state of lower energy, perhaps with a gap, may have been missed.", "Its PAW files were made for PBE, and in tests two programs' LDA formation energies typically differed by 0.01 eV per atom, and by 0.02 in oxides."], "values": {"formation energy": -2.074}, "magnetic_order": "ferromagnetic, undecided", "vCPU_hours": 1.4, "longest_run": "Our DFT code, LDA relaxation (12 atoms, 192 k-points, spin-polarised, 7 steps): 3.1 min on 4 vCPUs (Intel Xeon)"}], "GGAs": [{"method": "BLYP", "program": "our DFT code", "values": {"formation energy": -2.071}, "magnetic_order": "antiferromagnetic", "vCPU_hours": 0.59, "longest_run": "Our DFT code, BLYP single point with band energies (24 atoms, 144 k-points, bands at 53 k-points, spin-polarised): 53 s on 16 vCPUs (Intel Xeon)"}, {"method": "PBE", "program": "our DFT code", "values": {"formation energy": -1.905}, "magnetic_order": "antiferromagnetic", "vCPU_hours": 0.6, "longest_run": "Our DFT code, PBE single point with band energies (24 atoms, 144 k-points, bands at 75 k-points, spin-polarised): 53 s on 16 vCPUs (Intel Xeon)"}, {"method": "PBEsol", "program": "our DFT code", "values": {"formation energy": -1.885}, "magnetic_order": "antiferromagnetic", "vCPU_hours": 0.5, "longest_run": "Our DFT code, PBEsol single point (24 atoms, 108 k-points, spin-polarised): 27 s on 16 vCPUs (Intel Xeon)", "notes_on_the_results": {"notes": ["Its formation energy is from bcc Rb (space group Im-3m), hcp Fe (space group P6_3/mmc, antiferromagnetic in PBEsol, unlike the real metal; PBEsol puts this form 37 meV per atom lower than bcc Fe), bcc Mo (space group Im-3m) and O₂ molecules."]}}, {"method": "revPBE", "program": "our DFT code", "values": {"formation energy": -1.827}, "magnetic_order": "antiferromagnetic", "vCPU_hours": 0.57, "longest_run": "Our DFT code, revPBE single point with band energies (24 atoms, 144 k-points, bands at 63 k-points, spin-polarised): 30 s on 16 vCPUs (AMD EPYC)"}, {"method": "RPBE", "program": "our DFT code", "values": {"formation energy": -1.841}, "magnetic_order": "antiferromagnetic", "vCPU_hours": 0.56, "longest_run": "Our DFT code, RPBE single point with band energies (24 atoms, 144 k-points, bands at 63 k-points, spin-polarised): 37 s on 16 vCPUs (AMD EPYC)"}], "GGAs with dispersion forces": [{"method": "BEEF-vdW", "program": "VASP 6.6.1", "values": {"formation energy": -1.937}, "magnetic_order": "antiferromagnetic"}, {"method": "optB88-vdW", "program": "VASP 6.6.1", "values": {"formation energy": -2.071}, "magnetic_order": "antiferromagnetic"}, {"method": "PBE+D3", "program": "our DFT code", "caution": "Some of these results are doubtful; see the notes after them.", "values": {"formation energy": -1.883}, "magnetic_order": "antiferromagnetic", "vCPU_hours": 0.41, "longest_run": "Our DFT code, PBE+D3 single point (24 atoms, 144 k-points, spin-polarised): 19 s on 16 vCPUs (AMD EPYC)"}, {"method": "rev-vdW-DF2", "program": "VASP 6.6.1", "values": {"formation energy": -1.974}, "magnetic_order": "antiferromagnetic"}, {"method": "revPBE+D3", "program": "our DFT code", "caution": "Some of these results are doubtful; see the notes after them.", "values": {"formation energy": -1.785}, "magnetic_order": "antiferromagnetic", "vCPU_hours": 0.45, "longest_run": "Our DFT code, revPBE+D3 single point with band energies (24 atoms, 144 k-points, bands at 75 k-points, spin-polarised): 27 s on 16 vCPUs (Intel Xeon)"}, {"method": "rVV10", "program": "VASP 6.6.1", "values": {"formation energy": -2.016}, "magnetic_order": "antiferromagnetic"}, {"method": "vdW-DF-cx", "program": "VASP 6.6.1", "values": {"formation energy": -1.912}, "magnetic_order": "antiferromagnetic"}, {"method": "vdW-DF2", "program": "VASP 6.6.1", "values": {"formation energy": -2.203}, "magnetic_order": "antiferromagnetic"}, {"method": "vdW-DF3-opt2", "program": "VASP 6.6.1", "values": {"formation energy": -1.997}, "magnetic_order": "antiferromagnetic"}], "meta-GGAs": [{"method": "LAK", "program": "VASP 6.6.1", "values": {"formation energy": -2.206}, "magnetic_order": "ferromagnetic, undecided"}, {"method": "revTPSS", "program": "VASP 6.6.1", "notes": ["In our tests this functional took one or more elements, which it isn't run on, to energies that seem too low by over 0.1 eV per atom. A compound could do the same."], "values": {"formation energy": -1.812}, "magnetic_order": "antiferromagnetic"}, {"method": "r²SCAN", "program": "our DFT code", "values": {"formation energy": -2.084, "cohesive energy": 5.37}, "magnetic_order": "antiferromagnetic", "vCPU_hours": 0.48, "longest_run": "Our DFT code, r²SCAN single point with band energies (24 atoms, 144 k-points, bands at 75 k-points, spin-polarised): 25 s on 16 vCPUs (AMD EPYC)"}, {"method": "r²SCAN+D3", "program": "our DFT code", "caution": "Some of these results are doubtful; see the notes after them.", "values": {"formation energy": -2.077}, "magnetic_order": "antiferromagnetic", "vCPU_hours": 0.56, "longest_run": "Our DFT code, r²SCAN+D3 single point with band energies (24 atoms, 144 k-points, bands at 52 k-points, spin-polarised): 31 s on 16 vCPUs (AMD EPYC)"}, {"method": "r²SCAN+D4", "program": "our DFT code", "values": {"formation energy": -2.094}, "magnetic_order": "antiferromagnetic", "vCPU_hours": 0.81, "longest_run": "Our DFT code, r²SCAN+D4 single point with band energies (24 atoms, 144 k-points, bands at 43 k-points, spin-polarised): 72 s on 16 vCPUs (AMD EPYC)"}, {"method": "r²SCAN+rVV10", "program": "our DFT code", "values": {"formation energy": -2.089, "cohesive energy": 5.47}, "magnetic_order": "antiferromagnetic", "vCPU_hours": 1.1, "longest_run": "Our DFT code, r²SCAN+rVV10 single point with band energies (24 atoms, 144 k-points, bands at 75 k-points, spin-polarised): 96 s on 16 vCPUs (AMD EPYC)"}], "functionals with a Hubbard U": [{"method": "PBE+U", "program": "our DFT code", "is_fitted_to_such_measurements": true, "notes": ["The reference energies of O₂, F₂, Cl₂ and each metal with a U, and most values of U, were fitted to measured formation enthalpies, which may have included this crystal's."], "values": {"formation energy": -2.009}, "magnetic_order": "antiferromagnetic", "vCPU_hours": 0.49, "longest_run": "Our DFT code, PBE+U single point with band energies (24 atoms, 144 k-points, bands at 75 k-points, spin-polarised): 45 s on 16 vCPUs (Intel Xeon)"}, {"method": "r²SCAN+U", "program": "our DFT code", "is_fitted_to_such_measurements": true, "notes": ["The reference energies of O₂, F₂, Cl₂ and each metal with a U, and most values of U, were fitted to measured formation enthalpies, which may have included this crystal's."], "values": {"formation energy": -1.984}, "magnetic_order": "antiferromagnetic, undecided", "vCPU_hours": 0.61, "longest_run": "Our DFT code, r²SCAN+U single point with band energies (24 atoms, 144 k-points, bands at 75 k-points, spin-polarised): 47 s on 16 vCPUs (AMD EPYC)"}], "hybrid functionals": [{"method": "B3LYP", "program": "our DFT code", "values": {"formation energy": -2.167}, "magnetic_order": "antiferromagnetic, undecided", "vCPU_hours": 5.4, "longest_run": "Our DFT code, B3LYP single point (24 atoms, 24 k-points, spin-polarised): 7.2 min on 16 vCPUs (Intel Xeon)"}, {"method": "HSE06", "program": "our DFT code", "values": {"formation energy": -1.989}, "magnetic_order": "antiferromagnetic, undecided", "vCPU_hours": 4.0, "longest_run": "Our DFT code, HSE06 single point (24 atoms, 24 k-points, spin-polarised): 5.7 min on 16 vCPUs (AMD EPYC)"}, {"method": "HSE06+D3", "program": "our DFT code", "caution": "Some of these results are doubtful; see the notes after them.", "values": {"formation energy": -1.923}, "magnetic_order": "antiferromagnetic, undecided", "vCPU_hours": 6.2, "longest_run": "Our DFT code, HSE06+D3 single point (24 atoms, 24 k-points, spin-polarised): 11 min on 16 vCPUs (AMD EPYC)"}, {"method": "HSEsol", "program": "our DFT code", "values": {"formation energy": -1.996}, "magnetic_order": "antiferromagnetic", "vCPU_hours": 16, "longest_run": "Our DFT code, HSEsol relaxation (24 atoms, 24 k-points, spin-polarised, 4 steps): 22 min on 16 vCPUs (AMD EPYC)"}, {"method": "PBE0", "program": "our DFT code", "values": {"formation energy": -1.998}, "magnetic_order": "antiferromagnetic, undecided", "vCPU_hours": 5.7, "longest_run": "Our DFT code, PBE0 single point (24 atoms, 24 k-points, spin-polarised): 8.6 min on 16 vCPUs (AMD EPYC)"}, {"method": "r²SCAN0", "program": "our DFT code", "values": {"formation energy": -2.116}, "magnetic_order": "antiferromagnetic, undecided", "vCPU_hours": 4.7, "longest_run": "Our DFT code, r²SCAN0 single point (24 atoms, 24 k-points, spin-polarised): 6.0 min on 16 vCPUs (AMD EPYC)"}, {"method": "r²SCANh", "program": "our DFT code", "values": {"formation energy": -2.096}, "magnetic_order": "antiferromagnetic, undecided", "vCPU_hours": 5.0, "longest_run": "Our DFT code, r²SCANh single point (24 atoms, 24 k-points, spin-polarised): 8.8 min on 16 vCPUs (AMD EPYC)"}]}, "without_a_value": [{"methods": ["AM05 in VASP"], "why": "It ran, and gave no value of this that we count. Its report says: Elemental O couldn't be calculated in AM05, so there is no formation energy."}, {"methods": ["optB86b-vdW in VASP"], "why": "It ran, and gave no value of this that we count. Its report says: Elemental Fe couldn't be calculated in optB86b-vdW, so there is no formation energy."}, {"methods": ["SCAN in VASP"], "why": "Our set-up doesn't run it."}, {"methods": ["r²SCAN-L in VASP"], "why": "Our set-up doesn't run it."}, {"methods": ["OFR2 in VASP"], "why": "Our set-up doesn't run it."}], "notes_on_the_results": {"notes_on_several_methods": [{"methods": ["PBE+D3", "revPBE+D3", "r²SCAN+D3", "HSE06+D3"], "note": "D3's coefficients change steeply with this crystal's size, which may have given it a false cell, energy, modulus or magnetic order."}]}}